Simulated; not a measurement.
{"formula": "Tl2CuI2F2", "space_group": "P-1", "property": "magnetic ground state among collinear orders", "method": {"name": "r²SCAN+rVV10", "program": "dft", "known_error": "On insulators without a U in our tests, it told rightly whether a magnet has a net moment or is an antiferromagnet in 124 of 135, missed measured ordered moments by 0.4 μB on average, and gave an order to 9 of 22 that really have none. Its competing phases and elements may have used any of our builds. Put on one zero, their energies agreed within 0.13 meV per atom in nine of ten, but about one magnetic run in fifty ended in another state."}, "notes": ["The moments are spins alone, and a site's is that within a sphere whose radius is about 0.4 of its atom's shortest bond.", "The values with spin–orbit coupling rest on a further run, with no atom moved and the spins started along c. All the others leave it out.", "r²SCAN binds monovalent Cu in halides too weakly against divalent Cu and the metal, by 0.3 to 0.5 eV for each Cu atom in our tests against measurement. So it makes the real CuCl, CuBr and CuI unstable, and halides with less Cu too stable.", "Without a U, the gap in r²SCAN+rVV10 of a compound with moments on an open d shell can be several times too narrow."], "caution": "Some of these results are doubtful; see the notes after them.", "structure": {"cell": {"a": 4.316, "b": 6.585, "c": 7.017, "alpha": 99.85, "beta": 104.54, "gamma": 105.77}, "sites": [["Tl", "2i", 0.4366, 0.6296, 0.2606], ["Cu", "1a", 0, 0, 0], ["I", "2i", 0.2233, 0.8214, 0.7057], ["F", "2i", 0.095, 0.2642, 0.9273]], "relaxed_in": "r²SCAN+rVV10", "starting_structure": "a calculated one from the Alexandria database"}, "values": {"magnetic_order": "antiferromagnetic", "kind_of_order_is_decided_in_this_method": true, "net_moment_μB_per_formula_unit": 0.0, "site_moments_μB": {"Cu": [0.57, -0.57], "I": [0.07, -0.07], "F": [0.06, -0.06]}, "with_spin_orbit": {"sizes_of_spin_moments_μB": {"Cu": 0.56}}, "without_it_on_the_same_k_points": {"sizes_of_spin_moments_μB": {"Cu": 0.57}}, "list_of_orders": [{"order": "the ground state's order (spins opposed in none of the Cu–Cu pairs at 4.32 Å, none at 6.59 Å and all at 7.04 Å)", "energy_meV_per_magnetic_atom": -13.8}, {"order": "spins opposed in all of the Cu–Cu pairs at 4.32 Å, all at 6.59 Å and none at 7.04 Å", "energy_meV_per_magnetic_atom": -12.8}, {"order": "spins opposed in all of the Cu–Cu pairs at 4.32 Å, none at 6.59 Å and none at 7.04 Å", "energy_meV_per_magnetic_atom": -9.6}, {"order": "spins opposed in none of the Cu–Cu pairs at 4.32 Å, all at 6.59 Å and none at 7.04 Å", "energy_meV_per_magnetic_atom": -8.3}, {"order": "parallel spins", "energy_meV_per_magnetic_atom": 0}]}, "ground_state": {"method": "r²SCAN+rVV10", "program": "dft", "energy_above_hull_meV_per_atom": 24}, "notes_on_the_results": {"notes": ["By their coarse meshes of k-points, the list's energies can be several meV off.", "Spins are parallel out to 6.82 Å, and opposed in all of the Cu–Cu pairs at 7.02 Å and in all at 7.26 Å. The spins form alternating (001) layers, 6.6 Å apart.", "This is the lowest state found from nine collinear starts. The list's distances and energies, per Cu, are from rougher runs with fewer k-points, on the structure relaxed from parallel spins. With the two compared states relaxed and with the full k-points, this state lies 13.9 meV per Cu below parallel spins. The list leaves out further states, from −7.7 up."]}}